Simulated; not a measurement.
{"material": "amorphous Al₇₈Hf₁₁Ti₁₁ oxide", "family": "amorphous high-κ oxides", "design": {"base": "Al", "second": "Hf", "second_percent": 11, "third": "Ti", "third_percent": 11, "fourth": null, "fourth_percent": 0, "nitrogen": 0}, "nominal_atomic_percent": {"Al": 29.89, "Hf": 4.21, "O": 61.69, "Ti": 4.21}, "method": "One cell of this glass, which learned potentials quenched from the melt and DFT then relaxed. One cell's values scatter about the glass's. Springs kept the hot anions from pairing. So fast a quench leaves more disorder than a real glass has, and the composition may really crystallise or unmix. VASP then calculated the cells in r²SCAN+rVV10 at one k-point, without spin. A cell counts as relaxed if no force is over 0.15 eV/Å. A learned potential proposes how the ions follow a strain or a field, and directions in which it slides are pinned. That can leave one cell's modulus a fifth too high. The moduli are Voigt's averages, an upper bound. Neighbours are counted within 1.32 times the cation's usual distance to its three nearest anions, and their means are over the cations. The mean bond length averages each kind of bond's median. The formation energy is from the elements' crystals and molecules, whose runs had their own cutoff and k-meshes, with no correction. The electrons' responses are plain r²SCAN's. The spectrum is of independent electrons on a finer mesh, with the empty bands raised by HSE06's shift. Tauc's line is fitted where α is 30,000 to 100,000 per cm, and no gap is given where it ends well below the cells' lowest transitions. The index is at 633 nm, from ε∞ in a finite field, with that spectrum's dispersion.", "check_against_measurements": {"summary": "Against measurements on dense films and bulk glasses of oxides and oxynitrides, this method's mean error, and its root-mean-square error in a change, were: density 1% low and 5% (45 cases); Young's modulus 18% low and 21% (29 cases); index 1% high and 3% (34 cases); dielectric constant κ 3% low and 37% (76 cases); Tauc gap 13% low and 23% (31 cases, and 1 with no value). Over amorphous materials of all sorts, they were 1% high and 2% for 50 bond lengths, and 1% high and 13% for 53 coordination numbers. No formation energy or thermal conductivity was compared.", "properties": {"density": {"bar": "met", "least_change_taken_as_resolved": "12%"}, "Young's modulus": {"bar": "missed, with an error in a change of 21% (23% among films), against a bar of 11% and 64% for predicting no change", "least_change_taken_as_resolved": "26%"}, "refractive index": {"bar": "missed, with an error in a change of 4.1% among films, against a bar of 3.5% and 19% for predicting no change", "least_change_taken_as_resolved": "7%"}, "dielectric constant κ": {"bar": "missed, with an error in a change of 37% (45% among films), against a bar of 15% and 90% for predicting no change", "least_change_taken_as_resolved": "57%"}, "Tauc gap": {"bar": "missed, with an error in a change of 23%, against a bar of 9% and 39% for predicting no change", "least_change_taken_as_resolved": "26%"}, "mean bond length": {"bar": "missed, with an error in a change of 2.7% among films, against a bar of 2% and 22% for predicting no change", "least_change_taken_as_resolved": "4%"}, "mean coordination number": {"bar": "missed, with an error in a change of 13% (15% among films), against a bar of 10% and 69% for predicting no change", "least_change_taken_as_resolved": "17%"}}}, "atoms_in_the_cell": {"Al": 30, "Hf": 4, "O": 61, "Ti": 4}, "density_g_per_cm3": 4.229, "youngs_modulus_gpa": 128.035, "mean_coordination": 5.0, "mean_bond_length_angstrom": 1.879, "formation_energy_ev_per_atom": -3.283, "bulk_modulus_gpa": 100.739, "shear_modulus_gpa": 49.696, "failures": [], "structure_from_the_learned_potential": {"cubic_cell_side_angstrom": 10.253, "positions_angstrom": {"Al": [[6.523, 9.04, 9.232], [5.339, 6.566, 2.822], [9.713, 9.32, 9.073], [7.658, 3.808, 0.088], [4.11, 2.319, 7.176], [10.201, 9.176, 6.117], [5.392, 1.558, 9.856], [0.959, 9.833, 3.526], [9.841, 1.969, 5.297], [8.079, 10.193, 3.837], [8.912, 2.404, 2.217], [8.822, 9.44, 1.341], [1.228, 1.434, 7.929], [3.688, 9.936, 7.795], [5.866, 4.228, 7.255], [2.142, 7.543, 4.311], [10.161, 6.791, 2.423], [7.075, 10.012, 6.244], [3.119, 9.619, 2.156], [7.443, 6.818, 0.988], [3.451, 5.415, 8.03], [4.5, 2.189, 2.625], [6.711, 4.449, 3.259], [5.711, 9.342, 1.68], [6.843, 2.36, 4.926], [3.908, 5.783, 5.18], [8.953, 5.301, 5.183], [3.865, 7.688, 9.651], [1.294, 3.835, 6.438], [6.382, 7.087, 6.624]], "Hf": [[0.945, 6.667, 7.463], [0.683, 4.295, 10.099], [1.582, 4.179, 3.022], [8.362, 2.017, 8.122]], "O": [[9.957, 8.309, 7.682], [1.076, 8.003, 2.962], [7.543, 4.271, 7.716], [1.332, 2.108, 9.641], [5.023, 8.26, 3.041], [8.548, 9.389, 5.465], [7.022, 6.088, 2.535], [0.584, 5.517, 1.422], [6.075, 7.859, 0.588], [7.292, 9.658, 2.355], [6.027, 8.574, 5.865], [2.731, 9.327, 3.927], [2.414, 2.457, 6.909], [8.934, 7.589, 1.487], [9.875, 6.07, 9.007], [1.0, 7.804, 5.667], [5.858, 0.03, 0.175], [3.434, 8.624, 0.8], [4.764, 8.741, 8.538], [8.652, 1.743, 3.827], [7.456, 5.52, 10.024], [1.749, 4.763, 8.468], [6.8, 2.534, 9.449], [9.002, 1.112, 1.011], [9.192, 3.378, 9.59], [0.364, 9.579, 0.298], [7.041, 7.422, 8.254], [5.132, 5.812, 6.829], [10.231, 5.163, 6.455], [3.095, 2.997, 3.248], [5.362, 5.516, 4.252], [8.116, 1.812, 6.156], [5.552, 2.831, 6.227], [0.026, 2.579, 7.044], [2.586, 5.847, 3.848], [4.231, 5.941, 9.6], [4.447, 3.829, 8.296], [8.206, 9.106, 9.899], [4.123, 0.178, 6.121], [7.948, 6.373, 6.219], [2.72, 5.117, 6.337], [2.47, 4.114, 0.898], [5.892, 2.845, 3.468], [0.701, 3.297, 4.718], [0.533, 0.369, 5.179], [6.489, 0.51, 4.726], [0.319, 2.893, 1.837], [4.329, 1.205, 8.508], [7.046, 0.165, 7.935], [7.728, 4.073, 4.706], [2.68, 7.179, 8.271], [4.744, 5.265, 1.792], [9.582, 9.776, 2.968], [7.732, 3.634, 1.826], [4.539, 0.393, 2.518], [4.753, 2.613, 0.867], [9.779, 0.622, 8.293], [3.724, 7.585, 5.306], [1.968, 10.085, 7.882], [9.841, 5.736, 3.769], [1.752, 0.51, 2.157]], "Ti": [[4.542, 9.25, 4.815], [4.133, 4.397, 0.426], [8.235, 5.959, 8.226], [0.648, 1.107, 0.761]]}}, "structure_relaxed_by_dft": {"cubic_cell_side_angstrom": 10.185, "positions_angstrom": {"Al": [[6.492, 8.988, 9.183], [5.257, 6.424, 2.758], [9.638, 9.245, 9.032], [7.558, 3.813, 0.025], [4.062, 1.946, 6.777], [0.083, 9.331, 6.325], [5.251, 1.51, 9.717], [1.017, 10.178, 3.69], [9.701, 2.139, 5.307], [8.116, 10.081, 3.885], [8.835, 2.397, 2.19], [8.791, 9.379, 1.397], [1.234, 1.444, 7.787], [3.612, 9.75, 7.665], [5.763, 4.133, 7.369], [2.089, 7.522, 4.3], [0.077, 6.842, 2.324], [7.024, 9.862, 6.219], [2.852, 9.169, 2.176], [7.437, 6.794, 1.0], [3.433, 5.394, 8.06], [4.405, 2.05, 2.643], [6.579, 4.389, 3.112], [5.611, 9.272, 1.677], [6.791, 2.388, 4.881], [3.875, 5.777, 5.188], [8.871, 5.367, 5.048], [3.89, 7.66, 9.583], [1.277, 3.892, 6.473], [6.275, 7.031, 6.583]], "Hf": [[0.974, 6.645, 7.382], [0.655, 4.245, 10.026], [1.597, 4.168, 3.014], [8.289, 1.989, 8.078]], "O": [[9.862, 8.162, 7.706], [1.527, 7.865, 2.594], [7.476, 4.254, 7.713], [1.328, 2.036, 9.518], [4.731, 8.082, 2.893], [8.587, 9.407, 5.549], [6.998, 6.123, 2.561], [0.566, 5.428, 1.426], [6.034, 7.804, 0.567], [7.251, 9.497, 2.431], [5.96, 8.496, 5.728], [2.591, 9.356, 4.061], [2.419, 2.48, 6.787], [8.966, 7.558, 1.423], [9.853, 5.964, 8.974], [0.978, 7.872, 5.647], [5.811, 0.043, 0.192], [3.445, 8.756, 0.633], [4.783, 8.651, 8.396], [8.65, 1.698, 3.791], [7.464, 5.531, 9.944], [1.735, 4.693, 8.394], [6.67, 2.52, 9.356], [8.984, 1.037, 1.079], [9.109, 3.263, 9.574], [0.435, 9.545, 0.255], [7.029, 7.425, 8.161], [5.044, 5.741, 6.866], [10.062, 5.201, 6.437], [3.027, 2.888, 3.306], [5.296, 5.462, 4.241], [8.053, 1.994, 6.127], [5.479, 2.837, 6.202], [0.022, 2.656, 7.083], [2.587, 5.795, 3.848], [4.117, 5.932, 9.703], [4.428, 3.85, 8.5], [8.151, 9.123, 9.872], [4.114, 0.26, 6.029], [7.811, 6.322, 6.124], [2.637, 5.199, 6.334], [2.469, 4.081, 0.924], [5.815, 2.761, 3.434], [0.634, 3.426, 4.715], [0.534, 0.62, 5.271], [6.502, 0.526, 4.744], [0.326, 2.86, 1.827], [4.191, 1.135, 8.365], [6.973, 0.198, 7.877], [7.719, 4.074, 4.518], [2.693, 7.176, 8.232], [5.008, 4.919, 1.794], [9.672, 9.58, 3.06], [7.639, 3.589, 1.757], [4.48, 0.232, 2.735], [4.561, 2.409, 0.875], [9.717, 0.498, 8.005], [3.698, 7.591, 5.249], [1.87, 9.958, 7.558], [9.887, 5.987, 3.79], [1.814, 0.527, 2.163]], "Ti": [[4.512, 9.248, 4.625], [4.123, 4.248, 0.379], [8.248, 5.941, 8.09], [0.714, 1.104, 0.78]]}}, "run_times": ["melt and quench on the learned potential PET-MAD-S 1.6 (with VASP's single points, to correct its pressure), 6 runs (99 to 102 atoms): 4,633 to 5,154 s each on 4 vCPUs (AMD EPYC, Intel Xeon).", "r²SCAN+rVV10 relaxation in VASP, 6 runs (99 to 102 atoms): 173 to 765 s each on 16 vCPUs (AMD EPYC, Intel Xeon).", "r²SCAN response to a field in VASP, 4 runs (99 to 102 atoms): 900 to 1,780 s each on 16 vCPUs (AMD EPYC).", "r²SCAN+rVV10 force constants in VASP, 4 runs (99 to 102 atoms): 479 to 1,392 s each on 16 vCPUs (AMD EPYC).", "r²SCAN+rVV10 elastic constants in VASP, 6 runs (99 to 102 atoms): 659 to 1,935 s each on 16 vCPUs (AMD EPYC, Intel Xeon).", "HSE06 levels in VASP, 4 runs (99 to 102 atoms): 135 to 185 s each on 16 vCPUs (AMD EPYC).", "r²SCAN optical spectrum in VASP, 4 runs (99 to 102 atoms): 279 to 729 s each on 16 vCPUs (AMD EPYC, Intel Xeon)."]}